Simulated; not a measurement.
{"formula": "K3Tl2AgCl6", "space_group": "C2/m", "property": "Bader charges", "method": {"name": "r²SCAN+rVV10, with Bader's analysis of the density", "program": "our DFT code", "known_error": "In our tests on over 100 crystals, our DFT code's and VASP's mean charges of an element differed by 0.01 e in the median, and by about 0.3 e at most, in perchlorates, where our DFT code's match a calculation with all the electrons."}, "notes": ["A Bader charge is not an oxidation state: in a salt it's usually smaller, and in an alloy it also counts how the atoms share the space.", "Our own script averages the atoms' charges, and gives any maximum of the density on a bond between two like atoms of a non-metal or metalloid to those atoms.", "The values leave out spin–orbit coupling.", "The remaining notes are on the crystal's structure and ground state.", "r²SCAN+rVV10 puts Cu's and Ag's filled d levels too high, so such a compound's gap is typically 1 to 2 eV too narrow, and can close.", "With spin–orbit coupling a gap in r²SCAN+rVV10 is usually too narrow, so it needn't be nearer the real one than the gap without."], "structure": {"cell": {"a": 7.623, "b": 13.185, "c": 7.4, "beta": 110.04}, "sites": [["K", "2a", 0, 0, 0], ["K", "4g", 0, 0.3276, 0], ["Tl", "4h", 0, 0.1652, 0.5], ["Ag", "2d", 0, 0.5, 0.5], ["Cl", "4i", 0.282, 0, 0.7383], ["Cl", "8j", 0.2641, 0.1544, 0.255]], "relaxed_in": "r²SCAN+rVV10", "starting_structure": "a calculated one from the Alexandria database"}, "values": {"mean_charges_e": {"K": 0.85, "Tl": 0.71, "Ag": 0.62, "Cl": -0.77}, "mean_basin_volumes_Å3": {"K": 21.0, "Tl": 31.6, "Ag": 21.6, "Cl": 33.6}}, "ground_state": {"method": "r²SCAN+rVV10", "program": "our DFT code", "energy_above_hull_meV_per_atom": 47, "magnetic_order": "none"}, "run_times": {"this_property": ["Our DFT code, r²SCAN+rVV10 single point with Bader charges (12 atoms, 5×5×5 k-mesh): 16 s on 16 vCPUs (Intel Xeon)."]}}